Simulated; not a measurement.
{"formula": "YbTe", "space_group": "Fm-3m", "property": "the electronic and static permittivities, Born charges and optical vibrations at Γ", "method": {"name": "the dielectric response, starting from the crystal as relaxed in r²SCAN0", "program": "our DFT code", "run_in": "r²SCAN0", "as_run": ["Our DFT code calculated the response to a field and the vibrations at Γ by perturbation theory in r²SCAN0, for the relaxed crystal."], "by_quantity": ["birefringence: r²SCAN0, of the electrons alone, at long wavelengths; in size", "refractive index: r²SCAN0, of the electrons alone, at long wavelengths"], "in_general": "Perturbation theory gives the electronic permittivity and, except in most magnets, the Born charges. Where it can't take the ground state's functional, another stands in. Harmonic vibrations give the ions' part. Against measurements, r²SCAN's electronic permittivity was typically 5% off (HSE06's 2%), at worst 31% high or 66% low, and the top frequency 3%. Across 120 crystals, r²SCAN's static permittivity was typically 4% off below 20, and 21% above. Our DFT code gives the electrons' response and force constants. A repeat uses VASP. Our own scripts take slopes where runs give only forces or Berry phases, impose symmetry and sum rules, find the modes, and apply Gonze and Lee's formulas."}, "notes": ["Our DFT code calculated the response to a field and the vibrations at Γ by perturbation theory in r²SCAN0, for the relaxed crystal."], "structure": {"cell": {"a": 6.383}, "sites": [["Yb", "4a", 0, 0, 0], ["Te", "4b", 0.5, 0.5, 0.5]], "relaxed_in": "r²SCAN0", "starting_structure": "a measured one from the Crystallography Open Database"}, "values": {"electronic_permittivity": 6.26, "static_permittivity": 11.5, "refractive_index": 2.501, "birefringence": 0, "lowest_optical_vibration_at_Γ_in_cm⁻¹": 106, "highest_vibration_at_Γ_without_the_longitudinal_shift_in_cm⁻¹": 106, "highest_vibration_at_Γ_with_the_longitudinal_shift_in_cm⁻¹": 144}, "notes_on_the_results": {"notes": ["Electronic permittivity ε∞, with the ions held: 6.26. Well below the gap and above the vibrations, the mean gives a refractive index of 2.501.", "Born charges in e, as means over directions: Yb +2.39, Te −2.39.", "Static permittivity, with the ions free and the cell held: 11.5. The ions' part comes from the vibration at 106 cm⁻¹, whose kinetic energy is 58% Te and 42% Yb.", "Optical vibrations at Γ, without the longitudinal shift, in cm⁻¹: 106* (×3). Those marked * are infrared-active. With the field that a long polar wave brings, the highest frequency in any direction is 144 cm⁻¹."]}, "run_times": {"this_calculation": ["Our DFT code, r²SCAN0 DFPT Γ-point phonons with their ground state (2 atoms, 8×8×8 k-mesh): 50 s on 32 vCPUs (AMD EPYC).", "Our DFT code, r²SCAN0 single point (2 atoms, 5×5×5 k-mesh): 10 s on 16 vCPUs (Intel Xeon).", "Our DFT code, r²SCAN0 DFPT permittivity and Born charges with their ground state (2 atoms, 5×5×5 k-mesh): 31 s on 16 vCPUs (Intel Xeon).", "Our DFT code, r²SCAN0 DFPT permittivity and Born charges with their ground state (2 atoms, 8×8×8 k-mesh): 43 s on 32 vCPUs (AMD EPYC).", "Together these used 61 vCPU-minutes."]}}